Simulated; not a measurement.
{"formula": "Rb2NiFeSe4", "space_group": "Fddd", "property": "magnetic ordering temperature, exchange couplings and magnons", "method": {"name": "r²SCAN linear response, with a classical Monte Carlo", "program": "The DFT code and UppASD 6.0.2", "known_error": "On insulators it came within a fifth of the measured ordering temperature for 10 of 16 in our first test, but within a quarter for only 3 of 11 in a second, where it gave 0.5 to 5 times the measured one."}, "notes": ["The spins are turned slightly, with all the electrons free to relax, and the energy is mapped on E = −Σ J e·e over pairs of unit vectors, so a positive J favours parallel spins.", "The response is on a k-mesh of 225 points, with 172 empty bands and a smearing of 0.1 eV.", "The Curie–Weiss temperature is much rougher than an ordering temperature, and can have the wrong sign where couplings compete.", "A coupling's neighbours are the number of such pairs that an atom of its first site has, on average.", "With the same couplings, quantum spins S would have mean-field and Curie–Weiss temperatures (S + 1)/S times as large as these classical ones.", "For Cr, Mn, Fe and Ni, r²SCAN's couplings are about 1.1 to 1.7 times too strong (judging by Alaei et al., arXiv:2504.15764). Classical spins order too low, which partly hides that in the temperature.", "The remaining notes are on the crystal's structure and ground state.", "r²SCAN's large moments can open a gap in a chalcogenide or pnictide of Fe, Co or Ni that is really a metal, as FeSe is, though a real gap may also be over twice as wide.", "r²SCAN+rVV10 can choose the wrong magnetic order, or give one to a crystal that really has none."], "structure": {"origin_choice": 2, "cell": {"a": 5.705, "b": 13.349, "c": 23.749}, "sites": [["Rb", "16g", 0.125, 0.125, 0.4447], ["Ni", "8a", 0.125, 0.125, 0.125], ["Fe", "8b", 0.125, 0.125, 0.625], ["Se", "32h", 0.1278, 0.2786, 0.9303]], "relaxed_in": "r²SCAN+rVV10", "starting_structure": "a calculated one from the Alexandria database"}, "values": {"curie_temperature_K": 387, "mean_field_temperature_K": 755, "curie_weiss_temperature_K": 755, "model_keeps_the_order": true, "magnon_bandwidth_meV": 363, "spin_wave_stiffness_meV_Å2": 732, "exchange_stiffness_pJ_per_m": 2.6, "mean_spins_with_what_they_induce_μB": {"Fe": 2.0}, "chief_couplings": [{"pair": "Fe–Fe", "distance_Å": 5.71, "neighbours": 2, "J_meV": 80.7}, {"pair": "Fe–Fe", "distance_Å": 6.96, "neighbours": 4, "J_meV": 1.1}, {"pair": "Fe–Fe", "distance_Å": 7.26, "neighbours": 4, "J_meV": 4.7}, {"pair": "Fe–Fe", "distance_Å": 8.04, "neighbours": 4, "J_meV": 2.8}]}, "ground_state": {"method": "r²SCAN+rVV10", "program": "dft", "energy_above_hull_meV_per_atom": 43, "magnetic_order": "ferrimagnetic"}, "notes_on_the_results": {"notes": ["In this calculation it has a gap of only 0.10 eV. That is judged on a k-mesh, between whose points so narrow a gap may close. The moment on Ni (1.14 μB) counts as induced, and not as a spin.", "All of one atom's couplings add up to: Fe +195 meV. The model fades them out between 7 and 14 Å, and each sum is of the faded ones, though the chief couplings are given whole.", "In the model this order is stable against every small turn, so no spiral, canting or other order lies lower.", "The magnons are from linear spin-wave theory without anisotropy. Their stiffness is the geometric mean of three principal values that run from 280 to 2800 meV Å²."]}, "run_times": {"this_property": ["r²SCAN single point (16 atoms, 40 k-points, spin-polarised, light settings): 46 s on 4 vCPUs (Intel Xeon).", "r²SCAN single point with exchange couplings (16 atoms, 225 k-points, spin-polarised): 37 min on 16 vCPUs (Intel Xeon).", "UppASD, classical Heisenberg Monte Carlo temperature scan with the model's ground state and spin waves (2 spins and 50 couplings per cell, supercells of some thousands of spins): 30 s on 16 vCPUs (AMD EPYC).", "Together these used 10 vCPU-hours."]}}